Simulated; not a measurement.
{"formula": "SrRuSbO6", "space_group": "P312", "property": "lattice thermal conductivity", "of": {"temperature_K": 600}, "method": {"name": "the phonons' Boltzmann equation with three-phonon, four-phonon and isotope scattering but none by spins, and wave-like tunnelling between branches, on forces from r²SCAN", "program": "The DFT code, phono3py 4.13 and FourPhonon 1.3, with our own scripts for the force constants", "known_error": "In our test of r²SCAN near 300 K on 44 crystals that are bonded in three dimensions, it lay typically 13% above single crystals' measured values and 50% above polycrystals', and one in ten was off by a factor of 2. None of those was a metal or a magnet, or held hydrogen."}, "notes": ["The crystal is taken as perfectly ordered, and any mixing of its elements on one kind of site, as in a solid solution, would usually lower the conductivity, and greatly if their masses differ widely.", "The conductivity is a mean over directions, for the perfect lattice as it is at 0 K, whether or not that survives to this temperature.", "The force constants were fitted to the forces in 78 randomly displaced supercells, with Born charges found by perturbation theory with PBEsol+U, on the crystal as relaxed in that, with a U of 3.5 eV on Ru.", "The strongest bonds set the cubic forces' share, which says little of a loosely held atom.", "The carriers' medians are weighted by the heat that each mode carries, and that of the free path needn't be the product of the other two. These medians follow whichever modes still carry the heat, so more scattering can raise them.", "The carriers' speed along a direction is only its part that way, and the figures that name no direction are of the mean.", "Branches are counted from the lowest at each wavevector.", "The phonons' mesh has 1,089 wavevectors, and a listed mode's share of the heat is that of all its equivalent wavevectors together. The modes nearest Γ also stand for the longer waves that the mesh misses, so their shares, and those of the lowest frequencies, depend on the mesh.", "Tunnelling between branches is in the conductivity, and is left out of the shares of the heat and of the medians.", "The heat capacity and the diffusivity too are the vibrations' alone.", "Wavevectors q are in the reciprocal axes of the conventional cell.", "The values leave out spin–orbit coupling.", "The remaining notes are on the crystal's structure and ground state.", "The magnetic orders were compared without spin–orbit coupling, which is strong on Ru, and can change which is lowest.", "r²SCAN can choose the wrong magnetic order, or give one to a crystal that really has none."], "caution": "The crystal's structure or ground state is in some doubt; see the notes after the results.", "values": {"conductivity_W_per_m_K": 3.9, "conductivity_by_axis_W_per_m_K": {"a": 4.8, "b": 4.8, "c": 2.1}, "isotopically_pure_conductivity_W_per_m_K": 3.9, "conductivity_in_100_nm_grains_W_per_m_K": 3.2, "conductivity_by_axis_within_one_100_nm_grain_W_per_m_K": {"a": 3.9, "b": 3.9, "c": 1.7}, "frequency_below_which_heat_is_carried_in_100_nm_grains_cm-1": {"50%": 78, "90%": 260}, "percent_of_heat_by_the_lowest_three_branches_in_100_nm_grains": 74, "lattice_thermal_diffusivity_mm2_per_s": 1.5, "isochoric_heat_capacity_MJ_per_m3_K": 2.69, "heat_carriers": {"median_free_path_nm": 14, "median_speed_km_per_s": 2.7, "median_lifetime_ps": 5.4, "percent_of_heat_capacity_that_carries_half_the_heat": 1.9}, "heat_carriers_along_the_best_direction": {"median_speed_km_per_s": 2.2, "median_lifetime_ps": 5.3, "percent_of_heat_capacity_that_carries_half_the_heat": 1.1}, "heat_carriers_along_the_worst_direction": {"median_speed_km_per_s": 1.7, "median_lifetime_ps": 6.4, "percent_of_heat_capacity_that_carries_half_the_heat": 0.68}, "frequency_below_which_heat_is_carried_cm-1": {"50%": 72, "90%": 197}, "percent_of_heat_by_frequency_cm-1": {"0 to 50": 27, "50 to 100": 47, "100 to 150": 8, "150 to 200": 7, "200 to 250": 1, "250 to 300": 4, "over 300": 4}, "percent_of_heat_by_branch": {"1": 23, "2": 25, "3": 31, "4": 2, "5": 1, "6": 1, "7 to 27": 17}, "modes_that_carry_the_most_heat": [{"branch": 3, "at": "q = (1/11, 0, 0)", "equivalent_wavevectors": 6, "frequency_cm-1": 44, "speed_km_per_s": 6.4, "lifetime_ps": 23, "percent_of_heat": 8.1}, {"branch": 1, "at": "q = (1/11, 0, 1/9)", "equivalent_wavevectors": 12, "frequency_cm-1": 27, "speed_km_per_s": 2.8, "lifetime_ps": 30, "percent_of_heat": 3.7}, {"branch": 3, "at": "q = (1/11, 0, 1/9)", "equivalent_wavevectors": 12, "frequency_cm-1": 52, "speed_km_per_s": 5.7, "lifetime_ps": 6.4, "percent_of_heat": 3.2}, {"branch": 3, "at": "q = (2/11, 0, 1/9)", "equivalent_wavevectors": 12, "frequency_cm-1": 88, "speed_km_per_s": 5.5, "lifetime_ps": 5.6, "percent_of_heat": 2.0}, {"branch": 3, "at": "q = (1/11, 1/11, 0)", "equivalent_wavevectors": 6, "frequency_cm-1": 74, "speed_km_per_s": 6.0, "lifetime_ps": 7.6, "percent_of_heat": 1.8}, {"branch": 2, "at": "q = (1/11, 0, 1/9)", "equivalent_wavevectors": 12, "frequency_cm-1": 28, "speed_km_per_s": 3.2, "lifetime_ps": 11, "percent_of_heat": 1.8}, {"branch": 3, "at": "q = (0, 0, 1/9)", "equivalent_wavevectors": 2, "frequency_cm-1": 31, "speed_km_per_s": 4.3, "lifetime_ps": 27, "percent_of_heat": 1.7}, {"branch": 3, "at": "q = (2/11, 0, 0)", "equivalent_wavevectors": 6, "frequency_cm-1": 85, "speed_km_per_s": 5.8, "lifetime_ps": 7.8, "percent_of_heat": 1.6}], "heat_capacity_weighted_anharmonic_linewidth_percent_of_frequency": 2.7, "cubic_forces_at_classical_thermal_displacements_percent_of_harmonic": 20, "four_phonon_percent_of_heat_carrying_phonons_scattering": 9, "tunnelling_percent_of_conductivity": 8}, "structure": {"cell": {"a": 5.244, "c": 5.373}, "sites": [["Sr", "1a", 0, 0, 0], ["Ru", "1d", "1/3", "2/3", 0.5], ["Sb", "1f", "2/3", "1/3", 0.5], ["O", "6l", 0.0053, 0.3781, 0.7024]], "relaxed_in": "r²SCAN", "starting_structure": "a calculated one from the Alexandria database"}, "ground_state": {"method": "r²SCAN", "program": "dft", "energy_above_hull_meV_per_atom": 22, "magnetic_order": "antiferromagnetic"}, "notes_on_the_results": {"notes": ["The forces are those of the antiferromagnetic state that was calculated, at 0 K. Its spins then have less symmetry than the crystal, so the fit averages the force constants over their domains, and misses the harmonic forces by 0.9%. Heat that the spins carry is left out, and so is their scattering of phonons. That scattering would lower the lattice's part, above all where the spins are disordered. In our test at 300 K, MnF₂, MnO and MnTe, and NiO and Fe₂O₃ with a U, came out at 0.7 to 1.4 times their measured conductivities, but Cr₂O₃ at 3.4 times.", "The conductivity would be 10% higher without four-phonon scattering, and unchanged in the relaxation-time approximation.", "Our own correction for the longest sound waves, which phono3py's mesh samples poorly, gives 9% of the conductivity.", "The grains' walls are taken to scatter every phonon. The conductivity in grains includes 0.30 W/(m K) of tunnelling, which was calculated again with the walls' scattering added to the modes' widths. The values by axis within one grain include tunnelling.", "Tunnelling isn't calculated again for the mean values without four-phonon scattering and with one isotope of each element, but is held at 0.30 W/(m K).", "By the fitted force constants, the lowest optical mode at Γ is 128 cm⁻¹, moving the atoms mostly perpendicular to c, with 78% of its kinetic energy on Sr; and the lowest mode of the waves that double the cell, at L, is 52 cm⁻¹, moving the atoms mostly perpendicular to c, with 42% of its kinetic energy on Sr, 23% on Sb, 18% on O and 16% on Ru. A mode can be low because its atoms are heavy, so these shares needn't show which atom is held most loosely.", "A separate calculation of its harmonic spectrum, by frozen waves, found no imaginary mode at its own wavevectors.", "The remaining notes are on the crystal's structure and ground state.", "A non-collinear magnetic order, of which none was calculated, is likely to be lower.", "Without a U, the gap in r²SCAN of a compound with moments on an open d shell can be several times too narrow."]}, "run_times": {"this_property": ["Drawing of randomly displaced supercells: 3 s on 4 vCPUs (AMD EPYC).", "r²SCAN single point, 82 runs (spin-polarised): from 16 s (54 atoms, 12 k-points) to 70 s (90 atoms, 18 k-points) on 16 vCPUs (AMD EPYC), summing to 45 min.", "PBEsol+U single point (18 atoms, 36 k-points, spin-polarised): 16 s on 4 vCPUs (AMD EPYC).", "PBEsol+U single point (18 atoms, 144 k-points, spin-polarised): 23 s on 16 vCPUs (AMD EPYC).", "PBEsol+U relaxation (18 atoms, 36 k-points, spin-polarised, 5 steps): 15 s on 16 vCPUs (AMD EPYC).", "PBEsol+U single point with band energies, 2 runs (18 atoms, 144 k-points, spin-polarised): 28 s (bands at 58 k-points) and 33 s (bands at 109 k-points) on 16 vCPUs (AMD EPYC).", "PBEsol+U DFPT permittivity and Born charges with their ground state (18 atoms, 96 k-points, further k-points of its own for the field's response, spin-polarised): 50 s on 16 vCPUs (AMD EPYC).", "phono3py and FourPhonon, phonon Boltzmann transport with three-phonon scattering and randomly sampled four-phonon processes, after a fit of force constants to given forces (9 atoms, 1,089 three-phonon q-points): 4.5 min on 16 vCPUs (Intel Xeon).", "Together these used 14 vCPU-hours."]}}